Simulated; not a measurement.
{"film": "amorphous In–Ga–Zn oxide (In:Ga:Zn = 1:3:6)", "defect": "one added H", "method": "Plane-wave PAW DFT in VASP 6.6.1, with the potentials In_d, Ga_d_GW, Zn, O and H, at 450 eV, in a periodic amorphous cell of about 72 metal atoms, made self-consistent at the one k-point (¼, ¼, ¼). Each run begins with a rough one in PBEsol, which in a charged cell gives a BRMIX warning, as it starts from neutral atoms. Every run is a single point at a structure that r²SCAN relaxed in our DFT code, in a cell that a learned potential had quenched. A defect's structure is a minimum from a search about one site. It needn't be the lowest there, nor its charge the stable one. The cell has one defect for about 100 O, and a uniform background cancels any charge. Its O are matched to the perfect film's by the least movement, which also names any vacant site, and a distance from the defect is from the nearest of that site and its H. r²SCAN and LAK are meta-GGAs, and HSE06 is a screened hybrid. A shift is a core electron's binding energy, as XPS sees it, less its element's mean in the perfect cell. An initial-state shift has no hole, and is that of the depth of r²SCAN's 1s level, for the metals too. A shift with the hole comes from the cost in total energy of taking an electron from one atom's O 1s, In 3d, Ga 2p or Zn 2p shell and out of the cell, while the valence electrons relax, without spin, and the atoms and the other core electrons are held. That cost less the 1s level's depth is set against its mean over eight O, or two atoms of that metal, drawn at random from the perfect cell, and the difference is added to the initial-state shift. A defect's cell is aligned with the perfect one on the levels of the half of the atoms that lie furthest from the defect. The atoms described are any hydroxyl's O, the nearest metal to any H on metal and, where electrons are trapped, the nearby metal or pair of metals whose spheres gain most s electrons in r²SCAN. Beside an H, those must also match the metals that hold the electrons in our DFT code. If that leaves no O or no metal, the most changed one is added, which is that within 4 Å whose 1s level the defect moves most, up or down. In, Ga and Zn count as bonded to O within 2.65, 2.35 and 2.5 Å, and to H within 2.45, 2.2 and 2.25, and H to O within 1.3.", "film's_making": "The film is modelled by 8 cubic, periodic and stoichiometric cells of 154 atoms, with no surface and no hydrogen of their own. A learned potential cooled each from a melt, at 10 K/ps from 1,900 to 700 K, at no pressure. r²SCAN relaxed the cells to zero pressure, though a cube keeps a shear stress of about 1 GPa, and aged them: it put a vacancy (neutral, and +2) or a proton at each O, or a hydride beside each metal atom, relaxed, undid that and relaxed again, and kept any form that was over 0.04 eV lower with no O–O or metal–metal bond. A wider search can still find lower ones. A sputtered or ALD film isn't made so, and its structure may differ.", "known_errors": "An initial-state shift can have the wrong sign beside a defect: in our first 450 or so defects, r²SCAN's hole added 0.4 to 1.0 eV at a hydroxyl, and took 0.3 to 1.0 eV from a metal with trapped electrons, 0.2 ± 0.1 from a hydride's metal and 0.1 ± 0.2 from an O beside a vacancy. Beside a charged defect that was alone, with no free carriers, the shifts would be roughly 0.2 eV higher for each positive charge and lower for each negative one, which can be 100% of them, and that isn't added. The few drawn atoms leave the zero of the shifts with a hole unsure by about 0.04 eV, or 8% of a shift of 0.5 eV. In five defects' cells, a cutoff of 600 eV or four k-points moved r²SCAN's shifts by at most 0.01 eV, or 2% of their mean size. Between gases, such shifts were within about 5% of those of PySCF with all electrons, though each metal had only two or three gases. No larger cell was tried, and no second code has repeated a film.", "lab_check": "Against hydroxyls' measured O 1s shifts in eight crystalline hydroxides and oxyhydroxides, r²SCAN's were 14% (0.16 eV) off on average, mostly too small, which passes our bar of 25%. LAK's and HSE06's were 12% off. In amorphous InGaZnO₄, ZnGa₂O₄ and ZnAl₂O₄, seven separations of O 1s from a metal's line, less the same in that metal's own oxide, were 92% (0.23 eV) off in r²SCAN, which misses that bar, though the sources themselves scatter by 0.1 to 0.3 eV. The shifts of metal–metal bonds in GaSe and InSe had the right sign and were 33% too small, but are too few for a test. No shift at a vacancy or a hydride was checked.", "series": "XPS shifts: added H atoms in amorphous In–Ga–Zn oxide (In:Ga:Zn = 1:3:6)", "cell": {"name": "cell 2, site 80", "atoms_with_no_defect": "In7 Ga21 Zn42 O84", "side_Å": 12.38, "film's_density_g/cm³": 5.44}, "charge": "+1", "hydrogen_is": "a hydroxyl", "atoms_within_4_Å_of_the_defect_or_described_below,_by_their_numbers_in_this_cell,_xyz_in_Å": "H 154: 0.00 0.00 0.00; O 77: 0.31 -0.94 0.18; O 111: -0.21 1.55 -0.74; Zn 44: 0.38 -1.52 -1.85; Zn 56: 2.16 -0.68 0.97; O 142: -2.62 0.00 -0.29; Zn 28: -1.84 0.97 -1.72; Ga 20: -0.65 2.75 0.55; In 2: -0.62 -2.04 1.95; O 148: -0.95 -0.44 -2.77; Zn 55: 0.83 1.56 -2.49; Zn 68: -2.39 -1.84 -0.59; O 72: -0.67 2.12 2.34; O 76: 1.91 -0.04 -2.62; O 89: 2.35 0.90 2.09; O 70: -0.80 -0.44 3.26; O 115: -1.16 -3.01 -1.59; Zn 62: 0.90 1.08 3.34; Zn 32: 2.43 2.53 1.02; Zn 53: -2.25 0.97 2.72; O 80: 1.97 -2.14 2.31; O 87: 3.67 -0.87 -0.20; O 95: -2.59 -2.47 1.27; Zn 36: 3.50 0.55 -1.60; O 75: 0.89 3.81 0.58; O 137: 0.05 -3.82 1.14", "atoms": [{"line": "O 1s of atom 77", "is": "a hydroxyl's O", "neighbours_(and_how_many_O_each_metal_has)": "Zn at 2.03 Å (4 O), Zn at 2.11 Å (5 O), In at 2.28 Å (5 O); H at 1.002 Å", "from_the_defect_Å": 1.0, "in_the_perfect_film": "Zn at 1.92 Å (4 O), Zn at 1.94 Å (5 O), In at 2.08 Å (5 O)", "moved_from_there_Å": 0.15, "initial-state_shift_in_r²SCAN_eV": 1.02, "of_which_the_change_from_the_perfect_film_eV": 1.7, "shift_with_the_hole_eV": {"r²SCAN": 1.37, "LAK": 1.51, "HSE06": 1.4}}, {"line": "In 3d of atom 2", "is": "the most changed metal within 4 Å", "neighbours": "O at 2.06, 2.07, 2.13, 2.28 and 2.62 Å; nearest metal Zn at 3.10 Å", "from_the_defect_Å": 2.89, "in_the_perfect_film": "O at 2.08, 2.10, 2.11, 2.14 and 2.63 Å; nearest metal Zn at 3.01 Å", "moved_from_there_Å": 0.14, "initial-state_shift_in_r²SCAN_eV": 0.79, "of_which_the_change_from_the_perfect_film_eV": 0.51, "shift_with_the_hole_eV": {"r²SCAN": 0.67, "LAK": 0.7, "HSE06": 0.75}}], "other_atoms_within_4_Å": {"columns": "the atom (and its neighbours), its distance from the defect in Å, its initial-state shift in r²SCAN, and the change in that from the perfect film, in eV", "rows": ["O 111 (GaZn2) 1.73 -0.24 0.48", "Zn 44 (5 O) 2.42 -0.15 0.43", "Zn 56 (4 O) 2.46 0.05 0.42", "O 142 (GaZn2) 2.64 -0.39 0.03", "Zn 28 (4 O) 2.69 -0.62 0.29", "Ga 20 (4 O) 2.88 -0.06 0.12", "O 148 (GaZn2) 2.96 -0.24 0.12", "Zn 55 (4 O) 3.05 -0.37 0.14", "Zn 68 (4 O) 3.07 0.10 0.04", "O 72 (Ga2Zn2) 3.23 0.58 0.01", "O 76 (GaZn3) 3.24 -0.38 0.05", "O 89 (Zn4) 3.27 0.26 0.10", "O 70 (InZn3) 3.38 0.55 0.08", "O 115 (GaZn3) 3.60 0.35 0.20", "Zn 62 (5 O) 3.63 0.12 0.02", "Zn 32 (4 O) 3.65 0.03 0.00", "Zn 53 (4 O) 3.66 0.62 0.01", "O 80 (InGaZn2) 3.71 0.29 0.27", "O 87 (Zn4) 3.78 0.07 0.10", "O 95 (In2Zn2) 3.80 0.04 0.10", "Zn 36 (4 O) 3.88 -0.58 0.01", "O 75 (GaZn3) 3.95 0.26 0.07", "O 137 (InGaZn2) 3.99 0.18 0.17"]}, "initial-state_shifts_in_r²SCAN_of_the_cell's_83_O_other_than_a_hydroxyl's": {"mean_change_from_the_perfect_film_of_the_13_within_4_Å_eV": 0.14, "greatest_eV": {"here": 0.77, "at_the_same_sites_in_the_perfect_film": 0.78}, "number_over_+0.8_eV": {"here": 0, "at_the_same_sites_in_the_perfect_film": 0}}, "rough_addition_to_the_shifts_beside_the_defect_if_it_were_alone,_with_no_background_or_free_carriers,_as_a_point_charge_in_the_film's_calculated_static_permittivity_eV": 0.23, "mean_seconds_for_one_hole_on_16_vCPUs,_with_the_last_two_starting_from_r²SCAN's_orbitals": {"the start in PBEsol": 216, "r²SCAN": 322, "LAK": 386, "HSE06": 2591}, "run_times": ["r²SCAN ground state, with core levels and field gradients, in VASP, 2 runs (154 to 155 atoms): 357 to 486 s each on 16 vCPUs (Intel Xeon).", "single points with a core hole in r²SCAN, then LAK, then HSE06, in VASP, 2 runs (155 atoms): 3,287 to 3,745 s each on 16 vCPUs (Intel Xeon).", "LAK ground state, with core levels and field gradients, in VASP (155 atoms): 681 s on 16 vCPUs (Intel Xeon).", "HSE06 ground state, with core levels and field gradients, in VASP (155 atoms): 2,433 s on 16 vCPUs (Intel Xeon)."]}